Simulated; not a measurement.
{"formula": "Cs6PbCl8", "space_group": "R-3", "property": "band gap", "method": {"name": "HSE06, without phonons or spin–orbit coupling, but for the values that name the coupling", "program": "dft", "known_error": "In our tests on ten halides of Tl or Pb, HSE06 without spin–orbit coupling missed the measured gap by 0.3 eV on average, either way."}, "notes": ["HSE06's band edges were sought on its k-mesh, at points where the ground state's bands lie at or near their edges, and where its own levels pointed to a narrower gap. So a place that symmetry doesn't fix is usually taken from those bands, and is only rough.", "The change that spin–orbit coupling makes to the gap is from HSE06 made self-consistent with it.", "In our tests on five halides of Tl or Pb, HSE06's gap with the coupling was 0.4 to 1.0 eV narrower than the measured one.", "Coordinates of k are in the reciprocal axes of the conventional cell."], "structure": {"cell": {"a": 9.92, "c": 20.004}, "sites": [["Cs", "18f", 0.0168, 0.4079, 0.9174], ["Pb", "3a", 0, 0, 0], ["Cl", "6c", 0, 0, 0.3437], ["Cl", "18f", 0.0081, 0.2465, 0.0811]], "relaxed_in": "r²SCAN+rVV10", "starting_structure": "a calculated one from the Alexandria database"}, "values": {"band_gap_eV": 5.45, "gap_type": "direct", "valence_top_at": "near k = (0, 0, 1.2)", "conduction_bottom_at": "near k = (0, 0, 1.2)", "least_direct_gap_eV": 5.45, "band_gap_with_spin_orbit_eV": 4.61, "gap_type_with_spin_orbit": "indirect, but nearly direct", "least_direct_gap_with_spin_orbit_eV": 4.64}, "ground_state": {"method": "r²SCAN+rVV10", "program": "dft", "energy_above_hull_meV_per_atom": 29, "band_gap_eV": 4.86, "band_gap_with_spin_orbit_eV": 4.02, "magnetic_order": "none"}, "run_times": {"this_property": ["HSE06 single point with band energies, 2 runs (15 atoms): 27 s (9 k-points, bands at 3 k-points) and 51 s (16 k-points, bands at 4 k-points) on 16 vCPUs (Intel Xeon).", "HSE06+SOC single point with band energies (15 atoms, 9 k-points, bands at 3 k-points): 3.5 min on 32 vCPUs (Intel Xeon).", "Together these used 2.2 vCPU-hours."]}}